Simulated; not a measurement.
{"step": "CHCHNH2* → CHCHNH* + H*", "face": "Ni₂Al₃(10-11)", "about": "Part of a network of reactions for the thermal atomic layer deposition of Ni2Al3 on itself. The slab was cut from the crystal at rev-vdW-DF2's lattice (a = 4.023, c = 4.895 Å), and is 8.5 Å thick, with its lowest 56% of atoms held and Al outermost. In rev-vdW-DF2 it had the lowest surface energy of 27 endings of 9 low-index faces that aren't polar, each in its smallest cell, at chemical potentials midway between those of the film's equilibria with its two neighbouring solids. In rev-vdW-DF2's tests of this slab with Cl, CO and an adatom, a finer k-mesh than the energies' moved an energy of adsorption by up to 0.01 eV (0.9%), a wider cell (where the site was the same) by 0.01 eV (0.9%), and more held layers by 0.04 eV (2.9%), where the percentages are of those energies' mean size.", "method": "Plane-wave PAW DFT in our DFT code. rev-vdW-DF2 made the structures and vibrations, from starts that learned potentials proposed, and r²SCAN+rVV10, optB88-vdW and RPBE are single points on those structures. optB88-vdW is close kin to rev-vdW-DF2, so their agreement shows little, and RPBE has no dispersion, so it binds large fragments too weakly. A star marks what is adsorbed. Each fragment is alone in its cell on a clean face, where a film that grows is crowded and rough. Energies are electronic, with no zero-point energy unless they say so. The slab is Al60Ni30, with its lowest 50 atoms held, in a cell of 1.21 nm² by 25 Å, with a dipole correction. Its k-mesh is 2×2 shifted for structures and 3×3 for energies, which are extrapolated from a Gaussian smearing of 0.2 eV. Each energy had a search for lower electronic states. rev-vdW-DF2's also tested for a magnet, and the other methods have spin only where it found one. Wavenumbers are with the slab held still, so by the reduced mass the stretch of a bond to one of its atoms is too low, by up to about half where that atom is much the lighter. Reactants and products are each at their lowest found, and apart, from runs that aren't among those timed here. Atoms count as bonded within 1.22 times the sum of their covalent radii plus 0.1 Å, and hollows of different stacking aren't told apart.", "search": "The learned potential PET-MAD began 18 scans and 40 guesses with the bonds half made, and refined the lowest, which it also tried at 24 other places. Another learned potential climbed from 32 copies of the lowest tops. DFT tried 3 of the lowest paths, and a lower one may exist. Moves between sites and conformers are taken to be faster than the step. One calculator jumped between all these structures, which is the likely cause of any warning on its trajectory's energy.", "known_errors": ["Against 15 barriers of small molecules on Ru, Rh, Ir and NiAl, derived from measurements (three are those of functionals that match molecular beams, one of them RPBE), the mean absolute error was 0.41 eV (46% of the mean size) in rev-vdW-DF2, 0.50 (55%) in r²SCAN+rVV10, 0.35 (39%) in optB88-vdW and 0.16 (18%) in RPBE. On average rev-vdW-DF2 put the 7 from the gas 0.56 eV (77%) too low, the 5 splittings on the surface 0.29 eV (31%) too low and the 3 recombinations 0.28 eV (22%) too high. In rev-vdW-DF2, 29 differences between them of over 0.2 eV (0.87 on average) were 58% off, and 86% had the right sign. So rev-vdW-DF2 missed our pass mark (0.2 eV and 25%, with differences under 50% off and 85% right in sign). RPBE met it. Trends between faces are barely tested. No measured case had a halogen, a precursor or a large ligand, or was on Mo or a silicide.", "A random 162 steps were searched again on PET-MAD alone, about three times as hard and from another seed. In rev-vdW-DF2 its top was over 0.1 eV lower (about 14% of a typical barrier) in 24, and that much higher in 11. Only 10 of the lower ones were converged saddles that lead to the products, and those were at most 0.5 eV lower.", "As a test of the program alone, VASP made r²SCAN+rVV10 single points on the same structures for 1099 steps of smaller fragments without spin. Its barriers differed from our DFT code's by a mean 0.004 eV (0.6% of their mean size), and by at most 0.03."], "outcome": "The top is a saddle that was converged on DFT's forces, with a negative curvature along its mode. DFT relaxations from its two sides gave the structures before and after it. Those could stop at 0.05 eV/Å, so either may be a shelf and no true minimum.", "top_above_the_reactants_eV": {"rev-vdW-DF2": 0.94, "r²SCAN+rVV10": 1.14, "optB88-vdW": 0.91, "RPBE": 0.81, "range": "0.33 eV, 35% of their mean size (0.23 eV without RPBE)"}, "reaction_energy_eV": {"rev-vdW-DF2": -0.63, "r²SCAN+rVV10": -0.55, "optB88-vdW": -0.72, "RPBE": -0.81, "range": "0.26 eV, 38% of their mean size (0.17 eV without RPBE)", "signs": "agree"}, "rates": {"about": "By transition-state theory, at kT/h over the highest in free energy of the top and the two sides, with no tunnelling, diffusion or count of equivalent paths. Where two fragments meet, a constant is per site, and is to be multiplied by both coverages. The adsorbate's atoms vibrate harmonically on a rigid slab, with imaginary modes and those under 50 cm⁻¹ raised to that, which understates the entropy of what is loosely bound.", "°C": [200, 300, 400], "forward": {"rev-vdW-DF2_zero_point_change_to_the_top_eV": -0.18, "rev-vdW-DF2_prefactor_over_the_top_at_300_°C_per_s": "3.4e+13", "log10_rate_constant_per_s": {"rev-vdW-DF2": [5.3, 6.8, 7.9], "r²SCAN+rVV10": [3.2, 5.1, 6.4], "optB88-vdW": [5.6, 7.1, 8.1], "RPBE": [6.7, 7.9, 8.9], "range": [3.5, 2.8, 2.5], "range_without_RPBE": [2.4, 2.0, 1.7]}}, "backward": {"rev-vdW-DF2_zero_point_change_to_the_top_eV": -0.04, "rev-vdW-DF2_prefactor_over_the_top_at_300_°C_per_s": "8.4e+12", "log10_rate_constant_per_s": {"rev-vdW-DF2": [-3.3, -0.5, 1.6], "r²SCAN+rVV10": [-4.6, -1.5, 0.7], "optB88-vdW": [-4.0, -1.0, 1.1], "RPBE": [-3.9, -0.9, 1.2], "range": [1.3, 1.0, 0.9], "range_without_RPBE": [1.3, 1.0, 0.9]}}}, "in_rev-vdW-DF2": {"apart": {"CHCHNH2*": "C to 2 Al; C to 1 Al; N to 1 Al", "CHCHNH*": "C to 2 Al; N to 1 Al", "H*": "H to 1 Al"}, "along_the_path": {"before": {"eV_against_the_top_on_the_structures_mesh": -0.56, "parting_N5–H7_Å": 1.03, "bonded": "C to 1 Al; N to 1 Al"}, "top": {"eV_against_the_top_on_the_structures_mesh": 0.0, "parting_N5–H7_Å": 1.43, "bonded": "C to 1 Al; N to 1 Al; H to 1 Al"}, "after": {"eV_against_the_top_on_the_structures_mesh": -1.41, "parting_N5–H7_Å": 3.32, "bonded": "C to 2 Al; N to 1 Al; H to 1 Al"}}, "at_the_top": {"bonds_to_the_slab_Å": {"C1–Al(s)": [1.97], "N5–Al(s)": [1.97], "H7–Al(s)": [1.87]}, "own_bonds_Å": {"C1–H2": 1.1, "C1–C3": 1.36, "C3–H4": 1.1, "C3–N5": 1.4, "N5–H6": 1.02}, "bader_charge_e": -1.51, "bader_charges_e": {"C1": -0.7, "H2": 0.0, "C3": 0.32, "H4": 0.02, "N5": -1.27, "H6": 0.36, "H7": -0.23}, "work_function_eV": {"clean": 3.87, "with_it": 3.74}, "largest_move_of_a_slab_atom_Å": 0.29, "wavenumbers_cm-1": "1348i 98 157 217 357 400 457 599 693 715 911 964 1012 1095 1150 1271 1317 1517 2998 3024 3397", "structure_Å": "C1 0.00 0.00 2.13; H2 0.85 0.08 2.81; C3 -1.20 -0.16 2.75; H4 -1.30 -0.19 3.84; N5 -2.41 -0.20 2.04; H6 -3.20 -0.45 2.64; H7 -2.80 1.13 1.68; Al(s) 0.28 0.06 0.18; Al(s) -2.56 -0.76 0.16; Al(s) -3.15 2.17 0.16"}}, "run_times": ["a search for a fragment's poses with the learned potential PET-MAD (97 atoms): 374 s on 16 vCPUs (Intel Xeon).", "a search for a step's saddles with the learned potential PET-MAD (97 atoms): 1,024 s on 16 vCPUs (AMD EPYC).", "rev-vdW-DF2 search for a saddle and its ends in our DFT code, with the learned potential PET-MAD choosing the steps (97 atoms): 916 s on 16 vCPUs (Intel Xeon).", "rev-vdW-DF2 relaxation of a slab in our DFT code (90 atoms): 31 s on 16 vCPUs (AMD EPYC).", "rev-vdW-DF2 single point on a slab in our DFT code, with a search for lower electronic states, 3 runs (90 to 97 atoms): 43 to 660 s each on 16 vCPUs (Intel Xeon).", "r²SCAN+rVV10 single point on a slab in our DFT code, with a search for lower electronic states, 2 runs (90 to 97 atoms): 135 to 303 s each on 16 vCPUs (AMD EPYC, Intel Xeon).", "optB88-vdW single point on a slab in our DFT code, with a search for lower electronic states, 2 runs (90 to 97 atoms): 32 to 71 s each on 16 vCPUs (AMD EPYC).", "RPBE single point on a slab in our DFT code, with a search for lower electronic states, 2 runs (90 to 97 atoms): 39 to 42 s each on 16 vCPUs (AMD EPYC).", "searches for saddles and their ends with a learned potential, and not DFT (97 atoms): 20 s on one shared H100.", "rev-vdW-DF2 force constants of an adsorbate by finite differences in our DFT code, 2 runs (97 atoms): 499 to 743 s each on 16 vCPUs (AMD EPYC, Intel Xeon)."]}